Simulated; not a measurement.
{"film": "amorphous Zr₂Al₂O₇", "gas": "Kr", "method": "Plane-wave PAW DFT in VASP 6.6.1, at Γ, in fixed periodic cells with one neutral molecule or atom of the gas. The learned potential PET-MAD-S 1.6, with D3, proposed the sites and paths, and chose the optimiser's steps. Any structure here was then relaxed on r²SCAN+rVV10's own forces, with a cutoff of 400 eV and VASP's standard PAW datasets for most non-metals. Those settings also gave the vibrations, and leave multiple bonds such as N₂'s about 1% too long. Energies are single points at those structures, with more accurate datasets and a cutoff of 600 eV, in r²SCAN+rVV10, rev-vdW-DF2, PBE0-D3(BJ) and r²SCAN. The last lacks long-range dispersion, and any of them may prefer another site or path than the first's. Spin is assumed to be absent. Energies have no zero-point or thermal term, unless they say so.", "cells": "The film is modelled by 6 periodic cells, with no surface, which were chosen from 8 for a low energy and a wide gap. First the learned potential PET-MAD-S 1.6 quenched them from the melt at a median of about 60 K/ps, with springs to keep hot anions from pairing. r²SCAN, in an earlier build of our DFT code, then aged each by keeping whichever of over 100 local disturbances lowered it, and r²SCAN+rVV10 relaxed it to zero stress. This case tried 5 of them, with their atoms relaxed again in VASP.", "check_against_measurements": "This case has no verdict of its own. r²SCAN+rVV10's medians, with zero-point energy, were compared with measurements by marks that were set beforehand. For He, Ne, H₂, O₂, Ar and N₂ in plain, melt-quenched amorphous SiO₂ they're 0.07 eV from silica glass's heats of solution on average, and five bind too strongly. That passes the mark of 0.1 eV, but is 64% of their mean size, so it shows little more than that they're small. SiO₂ of ordinary density that was built by bond switching does the same.", "known_errors": "These are in r²SCAN+rVV10, with percentages of the values' mean size. A case's cells scatter by 0.12 eV (33%) on average, as a standard deviation, so a median of five is itself rough. In cells of 22 films, nearly all of light elements, eight k-points, relaxing at the final settings, or single points in a second code (our DFT code) each moved the value by at most 0.006 eV (under 2%) on average, as did eight copies of the cell with one molecule, in the learned potential. A harder search from another seed found a site more than 0.05 eV lower in 1 of 30 cells, by 0.38 eV (57% of that one).", "film_alone": {"atoms_in_a_cell": {"Al": 20, "O": 70, "Zr": 20}, "density_g_per_cm3": 4.66, "median_gap_at_Γ_eV": {"r²SCAN+rVV10": 3.95, "rev-vdW-DF2": 3.5, "PBE0-D3(BJ)": 5.84, "r²SCAN": 3.97}}, "definitions": "A cell's energy of solution is that of moving one molecule or atom from the vacuum to the lowest site found in that cell, and is negative where it binds. The gas has to stay whole, with no new covalent bond, though it may bind to a metal's ion, and H₂O, NH₃, HF and H₂ to any cation. The potential relaxed it from dozens of starts in each cell, and r²SCAN+rVV10 from the lowest few of those. A real film also has rare sites that cells so small lack, which could hold the first of a gas more tightly. The gas's vibrations are harmonic, with the film held. One whose force constant is negative or under 0.05 eV/Å² is listed as soft, and is raised to that wherever it's used. The film's strain energy is that of its atoms as they stand, with the gas taken away, minus the relaxed film's. Two of the film's atoms count as bonded up to 0.33 Å beyond their covalent radii's sum, but not a metal to a metal, Si or Ge, nor two cations that only share an edge. A bond is listed as broken or made only if their distance also changes by more than 0.5 Å.", "cells_with_a_value": 5, "median_energy_of_solution_eV": {"r²SCAN+rVV10": 1.93, "rev-vdW-DF2": 2.04, "PBE0-D3(BJ)": 1.86, "r²SCAN": 2.34}, "methods_with_dispersion_agree": {"on_the_sign": true, "spread_eV": 0.18, "as_a_percent_of_r²SCAN+rVV10's": 9}, "r²SCAN+rVV10's_median_with_the_gas's_zero-point_energy_eV": 1.96, "by_cell": {"cell 1": {"energy_above_the_free_gas_eV": {"r²SCAN+rVV10": 3.76, "rev-vdW-DF2": 3.69, "PBE0-D3(BJ)": 3.72, "r²SCAN": 4.19}, "r²SCAN+rVV10": {"zero-point_energy_above_the_free_gas's_eV": 0.03, "gas's_wavenumbers_per_cm": [140, 150, 190], "nearest_contacts_Å": "Kr···O 2.67, Kr···O 2.69, Kr···O 2.71, Kr···O 2.72, Kr···O 2.80, Kr···Al 2.81", "gas's_Bader_charge": 0.0, "from_its_centre_to_the_untouched_film's_nearest_atom_Å": 1.76, "film's_largest_move_Å": "O 1.05", "film's_strain_energy_eV": 2.0, "film's_bonds_changed": {"broken": {"Al–O": 1, "Zr–O": 4}, "made": {"Al–O": 3, "Zr–O": 3}}, "film's_atoms_within_4_Å_of_that_centre": "O -1.31 2.21 0.72; O 2.64 -0.22 0.42; O -0.08 -2.41 -1.23; O 0.74 1.90 -1.81; O 0.63 -1.68 2.14; Al 1.93 -0.43 2.01; Zr -1.30 2.12 -1.34; Al -1.05 -1.24 -2.32; O -2.74 -0.50 0.78; Zr -1.47 -1.07 2.31; O 0.95 0.91 2.66; O -1.93 0.40 -2.35; O 0.76 -0.81 -2.91; Al 1.63 -2.17 -1.85; O -2.49 -1.97 -1.47; O -2.06 0.79 3.02; O 2.99 2.34 -0.25; Zr -3.29 1.52 1.31; O -1.48 -3.01 1.90; Zr -1.52 -3.57 -0.19; O 0.97 3.60 1.17; O 2.45 -3.09 -0.55; Al 1.51 2.65 2.57; Zr 1.49 3.59 -0.92; Zr 1.74 0.95 -3.47"}}, "cell 2": {"energy_above_the_free_gas_eV": {"r²SCAN+rVV10": 2.79, "rev-vdW-DF2": 3.1, "PBE0-D3(BJ)": 2.39, "r²SCAN": 3.15}, "r²SCAN+rVV10": {"zero-point_energy_above_the_free_gas's_eV": 0.03, "gas's_wavenumbers_per_cm": [120, 140, 190], "nearest_contacts_Å": "Kr···O 2.58, Kr···O 2.65, Kr···O 2.76, Kr···O 2.83, Kr···O 2.92, Kr···Al 2.93", "gas's_Bader_charge": 0.0, "from_its_centre_to_the_untouched_film's_nearest_atom_Å": 1.58, "film's_largest_move_Å": "Zr 1.36", "film's_strain_energy_eV": 1.55, "part_of_that_which_stays_once_the_film_is_relaxed_without_the_gas_eV": 0.91, "film's_bonds_changed": {"broken": {"Al–O": 7, "Zr–O": 8}, "made": {"Al–O": 7, "Zr–O": 5}}, "film's_atoms_within_4_Å_of_that_centre": "O 0.87 1.57 -1.86; O -0.02 -1.25 2.34; O -1.79 -1.90 -0.89; O 1.58 -2.33 -0.32; O -0.68 1.81 2.19; Al -0.17 2.81 0.82; Zr -1.66 0.16 2.47; Al -2.91 -0.55 -0.76; O 1.54 2.64 0.59; O -1.08 2.88 -0.69; O -3.04 0.14 0.84; Zr 0.92 -2.02 -2.34; O 0.00 -0.28 -3.23; O -2.48 0.65 -1.98; O 2.59 -0.57 1.88; O 3.10 1.01 -0.27; Zr -0.92 1.85 -2.70; Al 2.95 -1.76 0.66; Al 2.24 2.47 -1.09; O 2.51 -0.68 -2.52; Al 1.63 0.78 -3.34; Zr 3.10 1.52 1.68; O -0.51 -3.79 1.05; O 1.79 1.42 3.26"}}, "cell 3": {"energy_above_the_free_gas_eV": {"r²SCAN+rVV10": 1.67, "rev-vdW-DF2": 1.85, "PBE0-D3(BJ)": 1.51, "r²SCAN": 2.06}, "r²SCAN+rVV10": {"zero-point_energy_above_the_free_gas's_eV": 0.03, "gas's_wavenumbers_per_cm": [120, 140, 180], "nearest_contacts_Å": "Kr···O 2.73, Kr···O 2.77, Kr···O 2.80, Kr···O 2.82, Kr···Al 2.84, Kr···O 2.84", "gas's_Bader_charge": -0.02, "from_its_centre_to_the_untouched_film's_nearest_atom_Å": 2.4, "film's_largest_move_Å": "O 0.78", "film's_strain_energy_eV": 0.46, "film's_bonds_changed": {"broken": {"Zr–O": 1}, "made": {"Al–O": 1}}, "film's_atoms_within_4_Å_of_that_centre": "O -1.58 0.86 2.05; O 1.84 2.04 0.40; O -1.32 -1.67 -1.81; O 0.38 -2.69 0.79; Al -2.54 -0.43 -1.19; O 2.57 -0.83 0.89; O 1.49 0.88 -2.35; Zr 2.86 0.47 -0.70; O -2.55 -1.52 0.40; O -1.11 2.82 -0.74; Al 0.52 3.09 -0.05; O -1.79 0.62 -2.53; Al -2.53 -0.63 1.90; O -3.26 0.99 -0.24; O 1.11 0.52 3.27; Zr -0.06 -0.12 -3.51; Zr -2.34 2.48 0.87; Zr -1.07 -3.33 -0.57; Zr 2.32 -2.77 -0.15; Al -0.60 0.78 3.54; O -1.44 -1.46 3.06; Al 2.44 -0.71 2.68; O 2.98 -1.47 -1.64; O 0.89 -3.36 -1.54; O -0.21 3.61 1.50"}}, "cell 4": {"energy_above_the_free_gas_eV": {"r²SCAN+rVV10": 1.93, "rev-vdW-DF2": 2.04, "PBE0-D3(BJ)": 1.86, "r²SCAN": 2.34}, "r²SCAN+rVV10": {"zero-point_energy_above_the_free_gas's_eV": 0.03, "gas's_wavenumbers_per_cm": [100, 180, 180], "nearest_contacts_Å": "Kr···O 2.61, Kr···O 2.70, Kr···O 2.76, Kr···O 2.88, Kr···O 2.93, Kr···O 2.95", "gas's_Bader_charge": 0.0, "from_its_centre_to_the_untouched_film's_nearest_atom_Å": 2.19, "film's_largest_move_Å": "O 0.84", "film's_strain_energy_eV": 0.71, "film's_bonds_changed": {"broken": {"Zr–O": 1}, "made": {"Zr–O": 2}}, "film's_atoms_within_4_Å_of_that_centre": "O -0.12 -1.32 2.24; O -0.19 2.70 0.03; O 0.43 -2.13 -1.70; O -1.04 0.17 -2.68; O -1.91 0.57 2.15; O 2.79 -0.55 0.80; Zr 2.09 -2.04 -0.40; Zr -0.76 2.14 -1.90; O -2.43 1.68 -0.58; Al 0.61 -0.63 -2.93; O 1.67 0.91 2.57; O 2.32 -0.61 -2.13; O -2.39 -2.10 0.75; O 1.06 1.23 -2.93; Zr -1.87 2.48 1.31; O 2.59 2.03 -0.85; Al -1.96 -1.43 2.38; Zr 2.68 1.99 1.13; O -2.43 -2.00 -1.79; Zr -0.25 0.69 3.56; Al 2.51 -0.69 2.57; Al -1.03 -3.05 -1.99; Al 2.77 1.17 -2.36; Al -2.54 -0.65 -2.89; O -0.39 2.68 2.82"}}, "cell 5": {"energy_above_the_free_gas_eV": {"r²SCAN+rVV10": 1.81, "rev-vdW-DF2": 1.9, "PBE0-D3(BJ)": 1.76, "r²SCAN": 2.22}, "r²SCAN+rVV10": {"zero-point_energy_above_the_free_gas's_eV": 0.03, "gas's_wavenumbers_per_cm": [120, 130, 160], "nearest_contacts_Å": "Kr···O 2.68, Kr···O 2.71, Kr···O 2.75, Kr···O 2.96, Kr···O 2.97, Kr···Zr 3.05", "gas's_Bader_charge": -0.01, "from_its_centre_to_the_untouched_film's_nearest_atom_Å": 1.96, "film's_largest_move_Å": "O 0.85", "film's_strain_energy_eV": 0.78, "film's_bonds_changed": {"made": {"Al–O": 1}}, "film's_atoms_within_4_Å_of_that_centre": "O 2.39 -0.76 0.96; O -0.38 0.53 -2.63; O -0.90 -2.24 1.30; O -0.92 2.77 -0.53; O 0.22 2.10 2.09; Zr 2.13 1.40 1.69; O -2.83 -0.13 -1.16; O -2.51 1.09 1.46; O 1.63 2.73 0.11; Zr -2.16 -0.87 2.18; Zr -2.65 1.72 -0.50; O 3.02 0.18 -1.35; Zr -1.63 -0.95 -2.79; Zr 1.67 -0.22 -2.93; O 2.00 -2.11 -2.05; O -2.11 -2.57 -1.36; Al 0.11 3.53 0.86; Al -1.51 2.13 2.61; O -1.14 0.51 3.57; O 1.24 -3.59 -0.12; Zr 3.34 -1.77 -0.58; O 1.71 1.96 -2.80; Zr -0.86 -3.82 0.04; O 0.48 -1.62 3.54"}}}, "run_times": ["r²SCAN+rVV10 relaxation and vibrations of the free gas, in VASP (1 atoms): 47 s on 16 vCPUs (AMD EPYC).", "single points in r²SCAN+rVV10, then rev-vdW-DF2, then r²SCAN, then PBE0-D3(BJ), in VASP, 16 runs (1 to 111 atoms): 177 to 5,120 s each on 16 vCPUs (AMD EPYC, Intel Xeon).", "r²SCAN+rVV10 relaxation of the film alone, in VASP, 15 runs (110 atoms): 166 to 2,490 s each on 16 vCPUs (AMD EPYC, Intel Xeon).", "the search for sites and paths with the learned potential PET-MAD-S 1.6, 5 runs (111 atoms): 7,993 to 12,287 s each on 16 vCPUs (AMD EPYC, Intel Xeon).", "r²SCAN+rVV10 relaxation of the gas at a site, in VASP, 12 runs (111 atoms): 208 to 428 s each on 16 vCPUs (AMD EPYC, Intel Xeon).", "r²SCAN+rVV10 search for the saddle at a top, in VASP, 36 runs (111 atoms): 383 to 4,001 s each on 16 vCPUs (AMD EPYC, Intel Xeon).", "r²SCAN+rVV10 relaxations from both sides of the highest top, in VASP, 5 runs (111 atoms): 1,257 to 1,832 s each on 16 vCPUs (AMD EPYC, Intel Xeon).", "single points in r²SCAN+rVV10, in VASP, 10 runs (110 atoms): 288 to 476 s each on 16 vCPUs (AMD EPYC, Intel Xeon).", "r²SCAN+rVV10 vibrations of the gas in the held film, in VASP, 10 runs (111 atoms): 433 to 758 s each on 16 vCPUs (AMD EPYC, Intel Xeon)."]}